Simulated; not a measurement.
{"formula": "VNiIr", "space_group": "Cm", "property": "Mössbauer parameters", "of": {"nucleus": "193Ir"}, "method": {"name": "r²SCAN", "program": "dft", "known_error": "These runs use the DFT code's usual PAW data, as the ground state did."}, "notes": ["The hyperfine field rests on the calculated magnetic order, leaves out its orbital and dipolar parts, which can be as large, and isn't given as a value. It has hardly been tested at this nucleus, and may be several times off.", "Spin–orbit coupling is left out, which can move the gradients at and beside Ir. In our tests it moved some heavy elements' by next to nothing, and Bi's in Bi₂Se₃ by over half.", "The gradients are those of the magnetic state, whose order, uneven filling of the orbitals or slight distortion can give a site a gradient or an asymmetry that the structure's symmetry forbids.", "Where the asymmetry is near 1, the signs and Vzz's axis say little."], "caution": "The crystal's structure or ground state is in some doubt; see the notes after the results.", "structure": {"cell": {"a": 8.098, "b": 3.715, "c": 5.22, "beta": 106}, "sites": [["V", "2a", 0, 0, 0], ["V", "2a", 0.3156, 0, 0.6177], ["Ni", "2a", 0.3267, 0, 0.1401], ["Ni", "2a", 0.6589, 0, 0.3046], ["Ir", "2a", 0.6633, 0, 0.8186], ["Ir", "2a", 0.9884, 0, 0.4739]], "relaxed_in": "r²SCAN", "starting_structure": "a calculated one from the Alexandria database"}, "values": {"sites": {"Ir1": {"isomer_shift_mm_per_s": 1.38, "quadrupole_splitting_mm_per_s": -0.72, "Vzz_1e21_V_per_m2": -4.09, "asymmetry": 0.96, "Vzz_axis": "at 65° to its shortest bond (to Ni)", "contact_hyperfine_field_T": null}, "Ir2": {"isomer_shift_mm_per_s": 1.33, "quadrupole_splitting_mm_per_s": 1.05, "Vzz_1e21_V_per_m2": 6.04, "asymmetry": 0.88, "Vzz_axis": "at 14° to its shortest bond (to V)", "contact_hyperfine_field_T": null}}, "mean_isomer_shift_mm_per_s": 1.36}, "ground_state": {"method": "r²SCAN", "program": "dft", "energy_above_hull_meV_per_atom": 36, "magnetic_order": "antiferromagnetic", "kind_of_order_is_decided_in_this_method": false}, "notes_on_the_results": {"notes": ["The parameters are for atoms at rest. Velocities are for the γ ray of 73 keV. The splitting has the sign of eQVzz, for the ground level's tabulated quadrupole moment Q of +751 mb (Stone, IAEA, INDC(NDS)-0833, 2021). A site's number counts its element's sites in the structure's order.", "At Ir1 the calculation gives a contact hyperfine field of size 1.0 T.", "At Ir2 the calculation gives a contact hyperfine field of size 4.3 T.", "By Löwdin's projections in the DFT code, Ir1's d orbitals hold 7.96 electrons, and dxy + dx²−y² − (dxz + dyz)/2 − dz² is +0.01, with z along the axis of Vzz; Ir2's d orbitals hold 7.97 electrons, and dxy + dx²−y² − (dxz + dyz)/2 − dz² is 0.00, with z along the axis of Vzz. These counts move charge from anions to cations, so they compare only between sites with like neighbours, and to about 0.03 electron. A positive imbalance makes Vzz more positive, but uneven p orbitals, which aren't counted, often outweigh it.", "The isomer shift is against Ir metal, from the density at the nucleus by a straight line that is fitted to the measured shifts of 7 sites. So few sites make the known error itself unsure, and five of them are complex ions, which we calculated in salts of our own choice.", "The remaining notes are on the crystal's structure and ground state.", "The magnetic order is undecided, since the lowest states are too close to rank with confidence. Only some starts reach its moments, and DFT often gives such a metal moments that the real one lacks, so this one's may not be real."]}, "run_times": {"this_property": ["r²SCAN single point with electric field gradients (12 atoms, 1,152 k-points, spin-polarised): 9.4 min on 16 vCPUs (Intel Xeon).", "r²SCAN single point with electric field gradients on a coarser k-mesh as a check (12 atoms, 560 k-points, spin-polarised): 2.0 min on 16 vCPUs (Intel Xeon).", "r²SCAN single point (12 atoms, 640 k-points, spin-polarised): 6.2 min on 16 vCPUs (AMD EPYC).", "Together these used 4.7 vCPU-hours."]}}